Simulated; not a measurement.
{"formula": "Mn3Sb(PO4)4", "space_group": "Cm", "property": "refractive index and optical absorption", "method": {"name": "r²SCAN+U by independent particles, moved to HSE06's gap, without excitons, local fields, phonons or spin–orbit coupling", "program": "dft", "known_error": "Our tests don't cover a spectrum that fails its checks."}, "notes": ["HSE06 can hold up moments and open a false gap in a compound that is really a metal, as many with one d electron or a mixed valence are.", "The remaining notes are on the crystal's structure and ground state.", "In our tests on oxides, the gap in r²SCAN with a U missed measured ones by 0.5 eV on average, and was about as often too wide as too narrow.", "r²SCAN+U can choose the wrong magnetic order, or give one to a crystal that really has none."], "caution": "Some of these results are doubtful; see the notes after them.", "structure": {"cell": {"a": 9.775, "b": 12.173, "c": 9.841, "beta": 92.11}, "sites": [["Mn", "2a", 0, 0, 0], ["Mn", "2a", 0.4921, 0, 0.0058], ["Mn", "4b", 0.0825, 0.2498, 0.4378], ["Mn", "4b", 0.2515, 0.2502, 0.933], ["Sb", "2a", 0.3164, 0, 0.5044], ["Sb", "2a", 0.8343, 0, 0.5156], ["P", "2a", 0.1081, 0, 0.2999], ["P", "2a", 0.2324, 0, 0.8183], ["P", "2a", 0.5983, 0, 0.3211], ["P", "2a", 0.7305, 0, 0.8231], ["P", "4b", 0.3481, 0.2379, 0.6374], ["P", "4b", 0.4955, 0.25, 0.1146], ["O", "2a", 0.1391, 0, 0.1509], ["O", "2a", 0.1958, 0, 0.6604], ["O", "2a", 0.3879, 0, 0.838], ["O", "2a", 0.444, 0, 0.3542], ["O", "2a", 0.6071, 0, 0.1684], ["O", "2a", 0.6906, 0, 0.6707], ["O", "2a", 0.8879, 0, 0.8372], ["O", "2a", 0.9577, 0, 0.3216], ["O", "4b", 0.1502, 0.25, 0.0907], ["O", "4b", 0.1752, 0.4024, 0.391], ["O", "4b", 0.1654, 0.1007, 0.8821], ["O", "4b", 0.1677, 0.3995, 0.8936], ["O", "4b", 0.1878, 0.0956, 0.3836], ["O", "4b", 0.1964, 0.2402, 0.6087], ["O", "4b", 0.378, 0.2467, 0.7898], ["O", "4b", 0.4144, 0.1271, 0.5795], ["O", "4b", 0.4259, 0.3238, 0.5563], ["O", "4b", 0.4213, 0.1504, 0.0445], ["O", "4b", 0.4243, 0.3507, 0.0461], ["O", "4b", 0.4736, 0.2483, 0.2658]], "relaxed_in": "r²SCAN+U (U = 1.7 eV on Mn)", "starting_structure": "a calculated one from the Materials Project"}, "values": {"refractive_index_at_589_nm": null, "onset_of_direct_absorption_at_1_per_μm_eV": null}, "ground_state": {"method": "r²SCAN+U", "program": "dft", "energy_above_hull_meV_per_atom": 69, "magnetic_order": "antiferromagnetic", "kind_of_order_is_decided_in_this_method": false}, "notes_on_the_results": {"notes": ["The unshifted direct gap is under 0.15 eV. The dipoles grow as one over that gap, and a shift doesn't shrink them, so the absorption near the edge can be far too high. So none of the figures in these notes is given as a value.", "Optical spectrum by independent particles, in the DFT code with r²SCAN+U, without excitons, local fields, phonons or spin–orbit coupling. Every transition is moved up by 0.55 eV, which makes the least direct gap 0.60 eV, as in HSE06. That is also its band gap.", "The transition across r²SCAN+U's least direct gap is forbidden or nearly so: its Kane energy 2|p|²/m is under 0.01 eV. No transition at that point up to 3.0 eV higher has a mean Kane energy of 1 eV.", "Averaged over polarisations, absorption reaches 1 per μm (10⁴ cm⁻¹) at 0.60 eV, which is at the band gap of 0.60 eV, and 10 per μm at 0.89 eV. At 589 nm (2.10 eV) it is 4.1 per μm.", "Some polarisation reaches 1 per μm at 0.60 eV, and at 1.18 eV all of them do, a spread of 0.58 eV. The first polarisation lies along b and the last nearly perpendicular to the bc plane, 90° apart.", "Up to 8 eV, the mean ε₂, smoothed by 0.1 eV, has peaks of 8.9 at 1.0 eV, 1.5 at 3.4 eV and 2.4 at 6.5 eV.", "With the ions held, the mean permittivity is 6.06 in the static limit, for a long-wave index of 2.46 and a birefringence of 0.817. At 589 nm the mean refractive index is 1.74 (1.65 along b, 1.70 at 18° from c and 1.95 at 16° from a), with a birefringence of 0.301. That photon's energy lies above the direct gap, so the index there is the real part of a complex one, and can change fast with the wavelength. The mean index rises by 0.1836 from 656 to 486 nm, for an Abbe number of 4.1, which doesn't count, since the crystal absorbs at or near those wavelengths.", "Sunlight (AM1.5G) offers 62.3 mA/cm² above the band gap of 0.60 eV, of which a film 500 nm thick on a mirror, with no reflection at its front, absorbs 49.9. With only the radiative loss of a perfect absorber with that gap, the film's efficiency would be 14.9%.", "The shift exceeds the gap that it corrects, so the strength of the absorption near the edge is uncertain. In a magnet one shift for all transitions is crude, and those within an ion's own shell, which colour many such crystals, are missing. If p, d or f levels of Sb form a band edge, spin–orbit coupling mixes them, which can brighten a weak or forbidden transition, though not one that parity forbids, and can shrink the spread between polarisations.", "The remaining notes are on the crystal's structure and ground state.", "The magnetic order is undecided, since the lowest states are too close to rank with confidence.", "The ground state's band edges weren't searched for again with spin–orbit coupling, so its gap with that may be too wide."]}, "run_times": {"this_property": ["HSE06 single point with band energies, 3 runs (96 atoms, 4 k-points, spin-polarised): from 2.2 min (bands at 3 k-points) to 3.8 min (bands at 5 k-points) on 32 vCPUs (AMD EPYC), summing to 8.3 min.", "PBEsol+U single point, 2 runs (96 atoms, 4 k-points, spin-polarised): 18 to 21 s each on 16 vCPUs.", "PBEsol+U search for the lowest filling of the orbitals (96 atoms, 4 k-points, spin-polarised, light settings): 47 s on 16 vCPUs (AMD EPYC).", "r²SCAN+U single point with independent-particle optics (96 atoms, 96 k-points, 48-point k-mesh for the optics, 673 bands, k·p interpolation between the k-points, spin-polarised): 11 min on 32 vCPUs (AMD EPYC).", "r²SCAN+U single point with independent-particle optics (96 atoms, 96 k-points, 1 k-point for the optics, 167 empty bands, spin-polarised): 12 min on 32 vCPUs (AMD EPYC).", "Together these used 17 vCPU-hours."]}}